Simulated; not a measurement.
{"formula": "La2Pd2Si", "space_group": "C2/c", "property": "plasma frequency and Fermi velocity", "method": {"name": "r²SCAN", "program": "The DFT code and BoltzTraP2 26.3.1", "known_error": "In our tests on 28 metals, its plasma frequencies missed the measured ones by 13% in the median and were mostly too high, most of all in the magnets Fe and FeSn, at 1.7 and 2.6 times the measured."}, "notes": ["BoltzTraP2 interpolated the bands from 5612 irreducible k-points. The sums over the Fermi surface are at 300 K, without spin–orbit coupling. The plasma frequency is Drude's, unscreened. All electrons are taken to have one mean free path λ, which isn't calculated. Correlations that make electrons heavier are left out."], "values": {"plasma_frequency_eV": 1.65, "rms_fermi_velocity_1e5_m_per_s": 2.78, "resistivity_times_mean_free_path_1e-16_ohm_m2": 55.1, "lowest_plasma_frequency_eV": 1.11, "highest_plasma_frequency_eV": 2.14, "resistivity_times_mean_free_path_along_best_axis_1e-16_ohm_m2": 35.6, "resistivity_times_mean_free_path_along_worst_axis_1e-16_ohm_m2": 103}, "structure": {"cell": {"a": 9.874, "b": 5.65, "c": 8.277, "beta": 105.81}, "sites": [["La", "8f", 0.1502, 0.1412, 0.1523], ["Pd", "8f", 0.1266, 0.3765, 0.4954], ["Si", "4e", 0, 0.6681, 0.25]], "relaxed_in": "r²SCAN", "starting_structure": "a calculated one from the Alexandria database"}, "ground_state": {"method": "r²SCAN", "program": "dft", "energy_above_hull_meV_per_atom": 66, "magnetic_order": "none"}, "notes_on_the_results": {"notes": ["The plasma frequency is 2.14 eV at 10° from c, 1.55 at 10° from the normal to the bc plane and 1.11 along b, with a root mean square of 1.65. On their own k-mesh, these sums have 0.30 states per eV and atom at the Fermi level.", "The resistivity times λ is 35.6 × 10⁻¹⁶ Ω m² at 9° from c, 60.0 at 9° from the normal to the bc plane and 103 along b, with a harmonic mean of 55.1."]}, "run_times": {"this_property": ["r²SCAN single point with band energies, 14 runs (10 atoms, 200 k-points): from 7 s (bands at 93 k-points) to 91 s (bands at 1,122 k-points) on 16 vCPUs, summing to 7.2 min.", "BoltzTraP2, band interpolation and Boltzmann transport, 4 runs (10 atoms, 6 bands): from 3 s (93 irreducible k-points) to 19 s (1,944 irreducible k-points) on 4 vCPUs (Intel Xeon), summing to 29 s.", "BoltzTraP2, band interpolation and Boltzmann transport (10 atoms, 6 bands, 5,612 irreducible k-points): 70 s on 32 vCPUs (AMD EPYC).", "Together these used 2.6 vCPU-hours."]}}